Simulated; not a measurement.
{"formula": "MoCrCo2", "space_group": "P4/mmm", "property": "magnetic moments under pressure", "method": {"name": "r²SCAN, from cells of slightly less and more volume with the shape and atoms relaxed, at 0 K", "program": "dft", "known_error": "In our tests of r²SCAN on three strongly magnetic metals, the net moment's fall with pressure was within 12% of the measured one in two of them, but three times too small in YFe₂, and in 29 crystals whose d ln m/d ln V was 1 or more, another meta-GGA found no magnetic order in half, and typically differed by a factor of two in the rest."}, "notes": ["The remaining notes are on the crystal's structure and ground state.", "r²SCAN puts the magnetic metals Cr, Fe and Co too low in energy beside many of their compounds, so one that has been made can seem unstable, most of all where that element is among its competing phases.", "r²SCAN can give a metal moments that are too large, or that the real one lacks, and can choose the wrong order."], "values": {"log_moment_slope_with_log_volume": 3.24, "hydrostatic_bulk_modulus_GPa": 166}, "structure": {"cell": {"a": 3.706, "c": 3.57}, "sites": [["Mo", "1a", 0, 0, 0], ["Cr", "1c", 0.5, 0.5, 0], ["Co", "2e", 0, 0.5, 0.5]], "relaxed_in": "r²SCAN", "starting_structure": "a calculated one from the Alexandria database"}, "ground_state": {"method": "r²SCAN", "program": "dft", "energy_above_hull_meV_per_atom": 195, "magnetic_order": "ferrimagnetic"}, "notes_on_the_results": {"notes": ["With 2% less and more volume (steps of 0.02 in ln V), and the shape and atoms relaxed, in the same magnetic order, the pressure changes by +3.52 and −3.13 GPa, which is a bulk modulus of 166 GPa. Each 1% of volume changes a by 0.47% and c by 0.07%.", "The integral of the spin density's size, which is 1.33 μB per atom, changes by −6.63% when squeezed and by +6.34% when stretched, so d ln m/d ln V is 3.24. The net moment changes by −0.091 and +0.089 μB per formula unit."]}, "run_times": {"this_property": ["r²SCAN relaxation in a fixed cell, 7 runs (8 atoms, 968 k-points, spin-polarised, 1 step): 11 to 18 s each on 16 vCPUs (Intel Xeon), summing to 92 s."]}}